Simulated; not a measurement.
{"formula": "BaYAuTeSe2", "space_group": "Cmcm", "property": "electric field gradients and quadrupole couplings", "method": {"name": "r²SCAN+rVV10", "program": "dft", "known_error": "These runs use's own PAW data, which differ from the ground state's."}, "notes": ["The gradients are for atoms at rest. Vzz is the tensor's principal value of largest size. A coupling is the size of eQVzz/h, for the isotope's tabulated quadrupole moment Q (Stone, IAEA, INDC(NDS)-0833, 2021).", "Spin–orbit coupling is left out, which can move the gradients at and beside Au and Te. In our tests it moved some heavy elements' by next to nothing, and Bi's in Bi₂Se₃ by over half.", "The remaining notes are on the crystal's structure and ground state.", "Without spin–orbit coupling, a narrow gap in r²SCAN+rVV10 of a compound of Sb, Te, Hg or Tl can be too wide as well as too narrow."], "values": {"sites": {"Ba": {"Vzz_1e21_V_per_m2": 2.55, "asymmetry": 0.65, "isotope": "137Ba", "quadrupole_coupling_size_MHz": 14.5, "highest_NQR_line_MHz": 7.77}, "Y": {"Vzz_1e21_V_per_m2": 3.03, "asymmetry": 0.05}, "Au": {"Vzz_1e21_V_per_m2": 6.69, "asymmetry": 0.54, "Vzz_axis": "along a", "isotope": "197Au", "quadrupole_coupling_size_MHz": 88.4, "highest_NQR_line_MHz": 46.3}, "Te": {"Vzz_1e21_V_per_m2": -19.0, "asymmetry": 0.03}, "Se": {"Vzz_1e21_V_per_m2": 18.7, "asymmetry": 0.19}}}, "structure": {"cell": {"a": 4.258, "b": 14.599, "c": 11.135}, "sites": [["Ba", "4c", 0, 0.2262, 0.25], ["Y", "4a", 0, 0, 0], ["Au", "4c", 0, 0.5312, 0.25], ["Te", "4c", 0, 0.91, 0.25], ["Se", "8f", 0, 0.3692, 0.5547]], "relaxed_in": "r²SCAN+rVV10", "starting_structure": "a calculated one from the Open Quantum Materials Database"}, "ground_state": {"method": "r²SCAN+rVV10", "program": "dft", "energy_above_hull_meV_per_atom": 96, "magnetic_order": "none"}, "notes_on_the_results": {"notes": ["By Löwdin's projections in the DFT code, Au's d orbitals hold 9.73 electrons, and dxy + dx²−y² − (dxz + dyz)/2 − dz² is 0.00, with z along the axis of Vzz. These counts move charge from anions to cations, so they compare only between sites with like neighbours, and to about 0.03 electron. A positive imbalance makes Vzz more positive, but uneven p orbitals, which aren't counted, often outweigh it.", "The gradient at Au is less sure than the known error says. Those of linear gold(I) were 11 to 38% too small, and those of square-planar gold(III) up to 1.9 mm/s off, most of all where the measured one is near zero."]}, "run_times": {"this_property": ["r²SCAN+rVV10 single point with electric field gradients (12 atoms, 120 k-points): 15 s on 4 vCPUs (Intel Xeon).", "r²SCAN+rVV10 single point (12 atoms, 120 k-points): 41 s on 4 vCPUs (AMD EPYC).", "Together these used 3.7 vCPU-minutes."]}}